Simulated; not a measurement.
{"material": "GaS on SnSe", "family": "stacked monolayers of unlike semiconductors", "design": {"first": "SnSe", "second": "GaS"}, "what": "The band offsets of one monolayer on another. The barrier for an electron is the second sheet's conduction edge less the first's, and for a hole the first's valence edge less the second's. Where a sheet's two faces are of different elements, the one named last faces the other sheet. A polar sheet's free structure may be given either way up. No sheet's stability was tested. Structures are Cartesian, in Å.", "method": "Each free sheet is relaxed in r²SCAN+rVV10 within its structure type, after a rough relaxation in PBEsol. Its band edges against the vacuum are HSE06's, with r²SCAN's shift by spin–orbit coupling. A slightly strained common cell, relaxed in r²SCAN+rVV10, adds the dipole that joining makes. It stands for a twisted or incommensurate stack, on which the spacing and binding depend. The sheets' mixing of states and screening of each other are left out, as are excitons, and an alloy is one ordered cell. All is in VASP, without spin polarisation.", "check_against_measurements": {"summary": "No barrier for electrons was scored against a measurement in this family. Five between dichalcogenides of Mo, W or Pt were missed by 0.07 eV on average (Baranowski 2017, Li 2021, Catanzaro 2023, Zhao 2024, Zhang 2025). The one that was found for another sheet, from MoS₂ into BN, is converted from two measurements for holes that disagree (Xing 2020, Huberich 2026), and the calculation is 1.3 eV under their mean. The barrier for holes failed its check, mostly through doubtful measurements that it missed by up to 2.8 eV, as from WSe₂ into SnS₂ (Zribi 2019). It was 0.4 to 0.5 eV too small into BN from three dichalcogenides (Ulstrup 2019, Sushko 2020, Magorrian 2022), and 0.4 too large from MoSe₂ into PbI₂ (Xiao 2020). From WS₂ into GaS it is 0.97 eV, against 0.58 for stoichiometric GaS and 0.92 for a sulphur-poor film (Lu 2021). The least change below is a guess from those misses. No binding energy was checked.", "properties": {"barrier for electrons": {"bar": "unchecked", "least_change_taken_as_resolved": "0.6 eV"}}, "failed": {"barrier for holes": "an error in a change of 1.12 eV, against a bar of 0.35 and 1.07 for predicting no change, mostly through three doubtful measurements among nine"}}, "caution": "Some of these results are doubtful; see the notes after them.", "first": {"name": "SnSe", "formula": "SnSe", "structure_type": "puckered, like black phosphorus", "edges_against_the_facing_vacuum_eV": {"r2SCAN": {"valence": -4.606, "conduction": -3.235}, "HSE06": {"valence": -4.74, "conduction": -3.15}, "HSE06_with_spin_orbit_shift": {"valence": -4.735, "conduction": -3.224}}, "edges_in_this_cell's_zone": ["0.56 Å⁻¹ from Γ", "0.63 Å⁻¹ from Γ"], "gap_eV": 1.51, "least_direct_gap_eV": 1.711, "vacuum_rise_from_far_to_facing_side_eV": -0.0, "before_relaxing": {"symbols": ["Sn", "Se", "Sn", "Se"], "cell": [[4.2735, 0.0, 0.0], [0.0, 4.7138, 0.0], [0.0, 0.0, 16.7454]], "positions": [[0.0, 0.188552, 9.7454], [2.13675, 2.168348, 9.7454], [2.13675, 2.545452, 7.0], [0.0, -0.188552, 7.0]]}, "relaxed": {"symbols": ["Sn", "Se", "Sn", "Se"], "cell": [[4.174051, 0.0, 0.0], [0.0, 4.486078, 0.0], [0.0, 0.0, 16.911539]], "positions": [[0.0, 0.180593, 9.911539], [2.087026, 2.062446, 9.670984], [2.087026, 2.423632, 7.0], [0.0, 4.305485, 7.240555]]}}, "second": {"name": "GaS", "formula": "GaS", "structure_type": "like GaSe, with pairs of bonded cations", "edges_against_the_facing_vacuum_eV": {"r2SCAN": {"valence": -6.477, "conduction": -3.628}, "HSE06": {"valence": -6.811, "conduction": -3.51}, "HSE06_with_spin_orbit_shift": {"valence": -6.807, "conduction": -3.509}}, "edges_in_this_cell's_zone": ["0.34 Å⁻¹ from Γ", "M"], "gap_eV": 3.297, "least_direct_gap_eV": 3.82, "vacuum_rise_from_far_to_facing_side_eV": 0.0, "before_relaxing": {"symbols": ["S", "Ga", "Ga", "S"], "cell": [[3.4958, 0.0, 0.0], [-1.7479, 3.027452, 0.0], [0.0, 0.0, 18.517846]], "positions": [[0.0, 2.018301, 7.0], [0.0, 0.0, 8.038923], [0.0, 0.0, 10.478923], [0.0, 2.018301, 11.517846]]}, "relaxed": {"symbols": ["S", "Ga", "Ga", "S"], "cell": [[3.574396, 0.0, 0.0], [-1.787198, 3.095518, 0.0], [0.0, 0.0, 18.595889]], "positions": [[-0.0, 2.063679, 7.0], [-0.0, 0.0, 8.078039], [-0.0, 0.0, 10.51785], [-0.0, 2.063679, 11.595889]]}}, "alignment": "type II, with electrons in GaS and holes in SnSe, 1.18 eV apart", "barriers_from_first_into_second_eV": {"electron": -0.335, "hole": 2.122}, "stack": {"principal_strains": [[-0.0081, -0.0277], [0.0302, 0.0083]], "spacing_A": 3.372, "rigid_binding_meV_per_A2": 16.62, "rise_of_second_sheet_by_the_dipole_eV": -0.049, "before_relaxing": {"symbols": ["Sn", "Se", "Sn", "Se", "Sn", "Se", "Sn", "Se", "Sn", "Se", "Sn", "Se", "Sn", "Se", "Sn", "Se", "Sn", "Se", "Sn", "Se", "Sn", "Se", "Sn", "Se", "Sn", "Se", "Sn", "Se", "S", "Ga", "Ga", "S", "S", "Ga", "Ga", "S", "S", "Ga", "Ga", "S", "S", "Ga", "Ga", "S", "S", "Ga", "Ga", "S", "S", "Ga", "Ga", "S", "S", "Ga", "Ga", "S", "S", "Ga", "Ga", "S", "S", "Ga", "Ga", "S", "S", "Ga", "Ga", "S", "S", "Ga", "Ga", "S"], "cell": [[9.678751, 0.0, 0.0], [0.95087, 13.061641, 0.0], [0.0, 0.0, 25.386428]], "positions": [[5.124584, 11.120576, 9.911539], [5.980472, 8.471885, 9.670984], [6.303505, 8.321652, 7.0], [8.813749, 9.40486, 7.240555], [9.136781, 9.254627, 9.911539], [9.992669, 6.605936, 9.670984], [0.636951, 6.455704, 7.0], [3.147196, 7.538911, 7.240555], [3.470228, 7.388678, 9.911539], [4.326116, 4.739987, 9.670984], [4.649149, 4.589755, 7.0], [7.159393, 5.672962, 7.240555], [7.482426, 5.52273, 9.911539], [8.338314, 2.874039, 9.670984], [8.661346, 2.723806, 7.0], [1.49284, 3.807014, 7.240555], [1.815872, 3.656781, 9.911539], [2.67176, 1.00809, 9.670984], [2.994793, 0.857858, 7.0], [5.505037, 1.941065, 7.240555], [5.82807, 1.790832, 9.911539], [7.634828, 12.203782, 9.670984], [7.957861, 12.05355, 7.0], [9.517234, 0.075116, 7.240555], [1.112387, 12.986524, 9.911539], [1.968275, 10.337833, 9.670984], [2.291307, 10.187601, 7.0], [4.801551, 11.270808, 7.240555], [7.396414, 8.87776, 18.386428], [8.127076, 10.856797, 17.308389], [8.127076, 10.856797, 14.868578], [7.396414, 8.87776, 13.790539], [8.016972, 5.315495, 18.386428], [8.747634, 7.294531, 17.308389], [8.747634, 7.294531, 14.868578], [8.016972, 5.315495, 13.790539], [8.63753, 1.753229, 18.386428], [9.368193, 3.732266, 17.308389], [9.368193, 3.732266, 14.868578], [8.63753, 1.753229, 13.790539], [3.963311, 10.065182, 18.386428], [4.693973, 12.044219, 17.308389], [4.693973, 12.044219, 14.868578], [3.963311, 10.065182, 13.790539], [4.583869, 6.502916, 18.386428], [5.314531, 8.481953, 17.308389], [5.314531, 8.481953, 14.868578], [4.583869, 6.502916, 13.790539], [5.204427, 2.940651, 18.386428], [5.93509, 4.919688, 17.308389], [5.93509, 4.919688, 14.868578], [5.204427, 2.940651, 13.790539], [6.775856, 12.440026, 18.386428], [6.555648, 1.357422, 17.308389], [6.555648, 1.357422, 14.868578], [6.775856, 12.440026, 13.790539], [1.150766, 7.690338, 18.386428], [1.881428, 9.669375, 17.308389], [1.881428, 9.669375, 14.868578], [1.150766, 7.690338, 13.790539], [1.771324, 4.128073, 18.386428], [2.501987, 6.107109, 17.308389], [2.501987, 6.107109, 14.868578], [1.771324, 4.128073, 13.790539], [2.391882, 0.565807, 18.386428], [3.122545, 2.544844, 17.308389], [3.122545, 2.544844, 14.868578], [2.391882, 0.565807, 13.790539], [10.208959, 11.252604, 18.386428], [0.31, 0.17, 17.308389], [0.31, 0.17, 14.868578], [10.208959, 11.252604, 13.790539]]}, "relaxed": {"symbols": ["Sn", "Se", "Sn", "Se", "Sn", "Se", "Sn", "Se", "Sn", "Se", "Sn", "Se", "Sn", "Se", "Sn", "Se", "Sn", "Se", "Sn", "Se", "Sn", "Se", "Sn", "Se", "Sn", "Se", "Sn", "Se", "S", "Ga", "Ga", "S", "S", "Ga", "Ga", "S", "S", "Ga", "Ga", "S", "S", "Ga", "Ga", "S", "S", "Ga", "Ga", "S", "S", "Ga", "Ga", "S", "S", "Ga", "Ga", "S", "S", "Ga", "Ga", "S", "S", "Ga", "Ga", "S", "S", "Ga", "Ga", "S", "S", "Ga", "Ga", "S"], "cell": [[9.678751, 0.0, 0.0], [0.95087, 13.061641, 0.0], [0.0, 0.0, 24.862608]], "positions": [[5.095939, 11.129205, 9.966106], [6.011601, 8.479691, 9.720384], [6.268459, 8.320437, 7.020878], [8.847131, 9.404426, 7.283483], [9.11117, 9.251888, 9.974868], [10.024917, 6.593828, 9.720456], [0.5989, 6.449956, 7.020726], [3.176955, 7.5395, 7.279058], [3.429756, 7.387987, 9.974193], [4.354013, 4.736359, 9.731766], [4.615278, 4.584771, 7.028205], [7.188943, 5.678656, 7.232783], [7.426036, 5.527277, 9.93], [8.364538, 2.886873, 9.712615], [8.624575, 2.722646, 7.015995], [1.522374, 3.809667, 7.217236], [1.76401, 3.646739, 9.90818], [2.717268, 1.006776, 9.68231], [2.962028, 0.853686, 7.0], [5.538868, 1.945868, 7.262558], [5.795748, 1.773013, 9.949607], [7.693721, 12.192946, 9.695362], [7.928992, 12.04751, 7.008675], [9.549194, 0.082961, 7.285002], [1.081189, 12.985746, 9.974052], [2.010389, 10.342997, 9.720135], [2.259523, 10.181678, 7.023193], [4.836373, 11.272561, 7.275677], [7.388355, 8.882896, 17.854394], [8.128054, 10.854231, 16.80832], [8.125101, 10.851267, 14.365269], [7.388111, 8.881519, 13.313402], [8.013717, 5.320739, 17.852333], [8.751109, 7.295393, 16.811156], [8.753257, 7.303952, 14.37196], [8.018741, 5.316185, 13.346929], [8.63172, 1.756122, 17.85656], [9.373785, 3.727491, 16.815519], [9.36998, 3.719247, 14.383867], [8.629775, 1.753652, 13.326799], [3.960465, 10.068387, 17.854332], [4.701316, 12.040255, 16.806604], [4.700502, 12.039965, 14.366722], [3.95635, 10.06496, 13.318119], [4.583613, 6.507895, 17.862608], [5.317638, 8.475556, 16.804114], [5.320971, 8.477412, 14.363827], [4.587791, 6.50519, 13.31529], [5.200933, 2.946185, 17.860847], [5.938173, 4.915902, 16.810797], [5.933825, 4.913341, 14.373369], [5.199342, 2.948851, 13.324076], [6.769195, 12.443962, 17.859131], [6.55682, 1.352743, 16.811347], [6.554909, 1.351864, 14.370679], [6.765986, 12.446034, 13.320415], [1.145461, 7.696755, 17.857503], [1.888336, 9.666619, 16.808004], [1.889119, 9.661044, 14.366743], [1.146664, 7.697874, 13.316424], [1.769832, 4.135188, 17.853936], [2.513235, 6.110928, 16.813887], [2.516873, 6.119334, 14.37375], [1.770744, 4.141, 13.355011], [2.390522, 0.568407, 17.855241], [3.132051, 2.544088, 16.81458], [3.135478, 2.541861, 14.377408], [2.385259, 0.571731, 13.329126], [10.20091, 11.25481, 17.855514], [0.315261, 0.164359, 16.812539], [0.314759, 0.159737, 14.373338], [10.201599, 11.252952, 13.321651]]}}, "notes_on_the_results": {"warnings": ["One barrier is too near zero for this method to settle the type of alignment."]}, "run_times": ["r²SCAN+rVV10 relaxation of a free sheet in VASP, on 8×8 k-points (4 atoms): 1,652 s on 16 vCPUs (AMD EPYC).", "r²SCAN and HSE06 bands of a free sheet in VASP, on 12×10 k-points (4 atoms): 305 s on 16 vCPUs (AMD EPYC).", "r²SCAN bands of a free sheet with spin–orbit coupling in VASP, on 36×30 k-points (4 atoms): 1,364 s on 16 vCPUs (AMD EPYC).", "r²SCAN+rVV10 relaxation of a free sheet in VASP, on 9×9 k-points (4 atoms): 364 s on 16 vCPUs (AMD EPYC).", "r²SCAN and HSE06 bands of a free sheet in VASP, on 18×18 k-points (4 atoms): 616 s on 16 vCPUs (AMD EPYC).", "r²SCAN bands of a free sheet with spin–orbit coupling in VASP, on 36×36 k-points (4 atoms): 1,015 s on 16 vCPUs (AMD EPYC).", "r²SCAN+rVV10 search for the stack's spacing in VASP, on 3×2 k-points (72 atoms): 6,653 s on 60 vCPUs (AMD EPYC).", "r²SCAN+rVV10 relaxation of the stack in VASP, on 3×2 k-points (72 atoms): 3,507 s on 60 vCPUs (AMD EPYC).", "r²SCAN+rVV10 energy and dipole of the stack in VASP, on 3×2 k-points (72 atoms): 1,344 s on 60 vCPUs (AMD EPYC).", "r²SCAN+rVV10 energy and dipole of the stack's lower sheet in VASP, on 3×2 k-points (28 atoms): 257 s on 60 vCPUs (Intel Xeon).", "r²SCAN+rVV10 energy and dipole of the stack's upper sheet in VASP, on 3×2 k-points (44 atoms): 755 s on 60 vCPUs (AMD EPYC)."]}